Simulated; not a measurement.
{"formula": "BaAg5S4", "space_group": "P-1", "property": "band gap", "method": {"name": "HSE06, without phonons or spin–orbit coupling", "program": "dft", "known_error": "In our tests HSE06 and r²SCAN disagreed on which magnets are half-metals, as on Co₂MnSi and Co₂FeSi, and we have no test of one spin's gap against measurement."}, "notes": ["HSE06 exaggerates a metal's splitting of the spins, and can make a half-metal of one that really has no such gap, or no moments.", "The calculation keeps the crystal's symmetry, so it could miss a gap that needs orbitals or charges to order, or atoms to pair."], "caution": "The crystal's structure or ground state is in some doubt; see the notes after the results.", "structure": {"cell": {"a": 4.452, "b": 7.148, "c": 8.749, "alpha": 66.25, "beta": 79.26, "gamma": 91.34}, "sites": [["Ag", "1a", 0, 0, 0], ["Ag", "2i", 0.2095, 0.3068, 0.1069], ["Ag", "2i", 0.4345, 0.7082, 0.2167], ["Ba", "1f", 0.5, 0, 0.5], ["S", "2i", 0.0722, 0.917, 0.2834], ["S", "2i", 0.3298, 0.5779, 0.8017]], "relaxed_in": "r²SCAN+rVV10", "starting_structure": "a calculated one from the Alexandria database"}, "values": {"band_gap_eV": 0.0, "gap_of_one_spin_eV": 2.56, "sizes_of_the_largest_moments_within_atomic_spheres_μB": {"S": 0.21, "Ag": 0.11}}, "ground_state": {"method": "r²SCAN+rVV10", "program": "dft", "energy_above_hull_meV_per_atom": 122, "band_gap_eV": 0.0, "magnetic_order": "ferromagnetic", "kind_of_order_is_decided_in_this_method": false}, "notes_on_the_results": {"notes": ["It is a half-metal in HSE06: the majority spin has a gap of 2.56 eV, with the Fermi level about 0.2 eV above the gap's lower edge.", "In r²SCAN+rVV10 it isn't a half-metal.", "The remaining notes are on the crystal's structure and ground state.", "The magnetic order is undecided, since a rougher run with opposed spins, which are slight within the atomic spheres, ended near or below parallel spins and wasn't followed up. DFT often gives a metal weak moments that the real one lacks, so this one's may not be real."]}, "run_times": {"this_property": ["HSE06 single point with band energies (10 atoms, 72 k-points, bands at 12 k-points, spin-polarised): 2.4 min on 16 vCPUs (AMD EPYC).", "PBEsol+U single point (10 atoms, 12 k-points, spin-polarised): 8 s on 4 vCPUs (AMD EPYC).", "HSE06 single point (10 atoms, 72 k-points, spin-polarised): 75 s on 16 vCPUs (AMD EPYC).", "Together these used 58 vCPU-minutes."]}}